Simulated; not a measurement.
{"formula": "Ag3SbS3", "space_group": "R3c", "property": "Mössbauer parameters", "of": {"nucleus": "121Sb"}, "method": {"name": "r²SCAN", "program": "dft", "known_error": "In our tests its isomer shifts missed 16 measured ones by 0.5 mm/s on average, and its quadrupole couplings missed 83 measured ones of various elements, three of them Sb's, by 10% in the median."}, "notes": ["The parameters are for atoms at rest. Velocities are for the γ ray of 37.13 keV. The coupling is eQVzz, for the ground level's tabulated quadrupole moment Q of −543 mb (Stone, IAEA, INDC(NDS)-0833, 2021).", "The isomer shift is against InSb, from the density at the nucleus by a straight line that is fitted to the measured shifts of 16 sites. In our tests that line put InSb itself at +0.47 mm/s, and not at zero. How well it ranks similar crystals hasn't been tested.", "Spin–orbit coupling is left out, which can move the gradients at and beside Sb. In our tests it moved some heavy elements' by next to nothing, and Bi's in Bi₂Se₃ by over half.", "The remaining notes are on the crystal's structure and ground state.", "A real form can lie above another if it is made at high pressure or temperature. DFT can also misrank two forms, as r²SCAN puts rutile above anatase, and hcp Co above bcc.", "r²SCAN puts Cu's and Ag's filled d levels too high, so such a compound's gap is typically 0.6 to 1.1 eV too narrow, and can close."], "caution": "The crystal's structure or ground state is in some doubt; see the notes after the results.", "values": {"sites": {"Sb": {"isomer_shift_mm_per_s": -3.89, "quadrupole_coupling_mm_per_s": 10.27, "Vzz_1e21_V_per_m2": -23.4, "asymmetry": 0, "Vzz_axis": "along c"}}}, "structure": {"cell": {"a": 10.931, "c": 9.261}, "sites": [["Ag", "18b", 0.0415, 0.4139, 0], ["Sb", "6a", 0, 0, 0.1333], ["S", "18b", 0.2135, 0.441, 0.6656]], "relaxed_in": "r²SCAN", "starting_structure": "a measured one from the Crystallography Open Database"}, "ground_state": {"method": "r²SCAN", "program": "dft", "energy_above_hull_meV_per_atom": 9, "magnetic_order": "none"}, "notes_on_the_results": {"notes": ["By Löwdin's projections, Sb's valence shell holds 1.80 s and 2.55 p electrons, of which the p orbital along the axis of Vzz holds 1.03 electrons, and the two across it 0.76 each on average. These counts move charge from anions to cations, so they compare only between sites with like neighbours, and to about 0.03 electron. In our tests such counts followed large changes of a gradient, but not always those of about 10%. In a few test crystals an s electron was worth about −19 mm/s of shift, and a p electron +1.", "The remaining notes are on the crystal's structure and ground state.", "Its cell's c ends 6% longer than in the measured structure from which it began, which is beyond the usual error.", "The crystal lies 9 meV per atom above another structure of this formula, a measured one (COD 9009268) in space group P2_1/c."]}, "run_times": {"this_property": ["r²SCAN single point with electric field gradients (14 atoms, 144 k-points): 25 s on 4 vCPUs (AMD EPYC).", "r²SCAN single point (14 atoms, 144 k-points): 35 s on 4 vCPUs (AMD EPYC).", "Together these used 4.0 vCPU-minutes."]}}